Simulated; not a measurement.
{"formula": "CoAuF5", "space_group": "C2/c", "property": "magnetic ordering temperature, exchange couplings and magnons", "method": {"name": "r²SCAN+U (U = 2.3 eV on Co) fit to collinear orders' energies, with a classical Monte Carlo", "program": "The DFT code and UppASD 6.0.2", "known_error": "On oxides and fluorides with a U it was mostly too low, and came within a quarter of the measured ordering temperature for 7 of 9 in our first test but only 1 of 11 in a second, where it gave 0.1 to 2 times the measured one, and it was far too high for a ferromagnetic iodide."}, "notes": ["The couplings are from the energies of collinear orders, with the relaxed crystal held. 16 runs were made, in cells of up to 28 atoms. The k-meshes have 24 to 45 points.", "The magnons are from linear spin-wave theory without anisotropy.", "The Curie–Weiss temperature is much rougher than an ordering temperature, and can have the wrong sign where couplings compete.", "A coupling's neighbours are the number of such pairs that an atom of its first site has, on average.", "With the same couplings, quantum spins S would have mean-field and Curie–Weiss temperatures (S + 1)/S times as large as these classical ones.", "With a U the couplings and magnons may still be too strong. Classical spins order too low, which can hide that in the temperature.", "The values leave out spin–orbit coupling.", "The remaining notes are on the crystal's structure and ground state.", "In our tests on five chlorides and bromides, the gap in r²SCAN with a U was up to 1.5 eV too narrow. We have tested no fluoride, whose gap may be several eV too narrow.", "r²SCAN+U can choose the wrong magnetic order, or give one to a crystal that really has none."], "structure": {"cell": {"a": 7.234, "b": 7.586, "c": 7.631, "beta": 109.59}, "sites": [["Co", "4a", 0, 0, 0], ["Au", "4b", 0, 0.5, 0], ["F", "4e", 0, 0.0536, 0.25], ["F", "8f", 0.0487, 0.2568, 0.9499], ["F", "8f", 0.2034, 0.4355, 0.3969]], "relaxed_in": "r²SCAN+U (U = 2.3 eV on Co)", "starting_structure": "a guess, made by putting other elements into another crystal's structure, and relaxing or resizing it with learned potentials"}, "values": {"neel_temperature_K": 22, "mean_field_temperature_K": 38, "curie_weiss_temperature_K": -25, "model_keeps_the_order": true, "magnon_bandwidth_meV": 7.3, "fastest_magnon_speed_km_per_s": 3.2, "slowest_magnon_speed_km_per_s": 1.2, "mean_spins_with_what_they_induce_μB": {"Co": 3.0}, "chief_couplings": [{"pair": "Co–Co", "distance_Å": 3.82, "neighbours": 2, "spins": "opposed", "J_meV": -3.89}, {"pair": "Co–Co", "distance_Å": 5.24, "neighbours": 2, "spins": "parallel", "J_meV": 0.31}, {"pair": "Co–Co", "distance_Å": 5.24, "neighbours": 2, "spins": "parallel", "J_meV": 0.22}, {"pair": "Co–Co", "distance_Å": 5.72, "neighbours": 4, "spins": "opposed", "J_meV": -0.04}, {"pair": "Co–Co", "distance_Å": 6.96, "neighbours": 2, "spins": "opposed", "J_meV": -0.09}, {"pair": "Co–Co", "distance_Å": 7.23, "neighbours": 2, "spins": "parallel", "J_meV": 0.37}]}, "ground_state": {"method": "r²SCAN+U", "program": "dft", "energy_above_hull_meV_per_atom": 17, "magnetic_order": "antiferromagnetic"}, "notes_on_the_results": {"notes": ["They are fitted to E = −Σ J e·e over pairs of unit vectors, so a positive J favours parallel spins. There are 7 couplings, out to 7.6 Å, which take in those of longer bonds. Of the couplings, 1 is too small to tell from none, and taken as none. The fit has no separate term for 2 bonds within that reach, the shortest at 7.16 Å, so their couplings are either missing or taken in by others. The fit misses the energies by 0.03 meV per spin, where those energies span 9.1 meV per spin.", "All of one atom's couplings add up to: Co +9.95 meV. In such a sum each counts as positive where it favours this order. In the model, parallel spins lie 8.1 meV per spin above this order, with the structure held.", "In the model this order is stable against every small turn, so no spiral, canting or other order lies lower."]}, "run_times": {"this_property": ["r²SCAN+U single point, 2 runs (14 atoms, 45 k-points, spin-polarised): 22 s each on 4 vCPUs (AMD EPYC).", "r²SCAN+U single point, 14 runs (28 atoms, spin-polarised): from 12 s (24 k-points) to 36 s (30 k-points) on 16 vCPUs (AMD EPYC), summing to 4.9 min.", "UppASD, classical Heisenberg Monte Carlo temperature scan with the model's ground state and spin waves (2 spins and 14 couplings per cell, supercells of some thousands of spins): 31 s on 16 vCPUs (AMD EPYC).", "Together these used 89 vCPU-minutes."]}}